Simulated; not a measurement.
{"formula": "MgVRuIr", "space_group": "F-43m", "property": "orbital make-up of the electronic states", "method": {"name": "r²SCAN, with Löwdin's projections of the states", "program": "our DFT code", "known_error": "In our tests on 61 crystals, our DFT code and VASP agreed within 0.05 eV on a centre and 1 point on a share nine times in ten, but another choice of orbitals often changes a share by 10 to 60% of itself, and typically moves a centre by 0.1 eV, or by 0.3 for an early metal's d and 0.7 for a metal's p."}, "notes": ["Our DFT code projects the states on free atoms' orbitals, made orthogonal by Löwdin's method, and our own script averages over energy, so counts and shares are approximate.", "A shell's centre is the mean energy of the middle 80% of its filled states, over all its element's atoms, and its marks are the means around their 10% and 90% points. Its count includes its share of the bonds, so a formally empty shell has one too.", "Energies are from the Fermi level, and states are counted down to −12 eV, or −17 for V 3d. A shell may have gaps between its marks, so its centre is a mean and needn't be a level. Weight in a distant band can pull a mark far out, and the centre too.", "Densities of states are of both spins, and are converged to about 5%, except beside narrow peaks and in dips. Those at the Fermi level are averaged over about 0.1 eV, so beside a steep edge they take in its tail.", "The rest of the states lies in shells that aren't named, such as most elements' outer s, or in no orbital, as between the atoms. Most metals' empty p shells aren't projected on, so their neighbours' counts and shares take in part of that weight.", "These states are calculated without spin–orbit coupling, which would split Ir 5d."], "structure": {"cell": {"a": 6.048}, "sites": [["Mg", "4a", 0, 0, 0], ["V", "4b", 0.5, 0.5, 0.5], ["Ru", "4c", 0.25, 0.25, 0.25], ["Ir", "4d", 0.75, 0.75, 0.75]], "relaxed_in": "r²SCAN", "starting_structure": "a calculated one from the Open Quantum Materials Database"}, "values": {"filled_shells": {"V 3d": {"electrons_per_atom": 3.8, "centre_eV": -2.85, "lower_mark_eV": -4.9, "upper_mark_eV": -0.9}, "Ru 4d": {"electrons_per_atom": 7.6, "centre_eV": -2.72, "lower_mark_eV": -4.9, "upper_mark_eV": -1.2}, "Ir 5d": {"electrons_per_atom": 8.1, "centre_eV": -3.54, "lower_mark_eV": -5.0, "upper_mark_eV": -1.5}}, "states_at_the_fermi_level_per_eV_per_atom": 0.093, "mean_states_per_eV_per_atom_in_ranges_from_the_fermi_level": {"−1.5 to 0 eV": 0.6, "−0.3 to 0 eV": 0.085, "0 to 0.3 eV": 0.14, "0 to 1.5 eV": 1.34}, "shares_at_the_fermi_level_percent": {"V 3d": 49, "Ru 4d": 17, "Ir 5d": 12, "the rest": 21}, "states_at_the_fermi_level_per_eV_per_atom_of_its_element": {"V 3d": 0.18, "Ru 4d": 0.064, "Ir 5d": 0.046}}, "ground_state": {"method": "r²SCAN", "program": "our DFT code", "energy_above_hull_meV_per_atom": 0, "magnetic_order": "none"}, "notes_on_the_results": {"notes": ["Within 1.5 eV of the Fermi level the density of states, per eV and atom and averaged over about 0.1 eV, is highest (2.60) at +0.80 eV. It stays above half of that from +0.58 to +1.38 eV. Within 1.5 eV of the Fermi level it is lowest (0.074) at −0.05 eV."]}, "run_times": {"this_property": ["Our DFT code, r²SCAN single point with density of states (4 atoms, 10×10×10 k-mesh, 19×19×19 k-mesh for the density of states): 21 s on 4 vCPUs (AMD EPYC)."]}}